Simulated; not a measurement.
{"formula": "HfMn2Ge2", "space_group": "I4/mmm", "property": "magnetic moments under pressure", "method": {"name": "r²SCAN, from cells of slightly less and more volume with the shape and atoms relaxed, at 0 K", "program": "dft", "known_error": "In our tests of r²SCAN on three strongly magnetic metals, the net moment's fall with pressure was within 12% of the measured one in two of them, but three times too small in YFe₂, and in 29 crystals whose d ln m/d ln V was 1 or more, another meta-GGA found no magnetic order in half, and typically differed by a factor of two in the rest."}, "notes": ["r²SCAN can give V, Cr or Mn moments that are too large, or that the real metal lacks, and may then make it far too soft. In one test, on ten metals in which a third or more of the atoms were of those elements and had at least 1 μB, three bulk moduli were 24 to 43% below the measured ones, and the rest within 18%.", "The values leave out spin–orbit coupling.", "The remaining notes are on the crystal's structure and ground state.", "r²SCAN can give a metal moments that are too large, or that the real one lacks, and can choose the wrong order."], "values": {"log_moment_slope_with_log_volume": 1.71, "hydrostatic_bulk_modulus_GPa": 125}, "structure": {"cell": {"a": 3.753, "c": 10.94}, "sites": [["Hf", "2a", 0, 0, 0], ["Mn", "4d", 0, 0.5, 0.25], ["Ge", "4e", 0, 0, 0.3901]], "relaxed_in": "r²SCAN", "starting_structure": "a calculated one from the Open Quantum Materials Database"}, "ground_state": {"method": "r²SCAN", "program": "dft", "energy_above_hull_meV_per_atom": 110, "magnetic_order": "ferromagnetic"}, "notes_on_the_results": {"notes": ["With 2% less and more volume (steps of 0.02 in ln V), and the shape and atoms relaxed, in the same magnetic order, the pressure changes by +2.74 and −2.27 GPa, which is a bulk modulus of 125 GPa. Each 1% of volume changes a by 0.30% and c by 0.40%.", "The integral of the spin density's size, which is 1.23 μB per atom, changes by −2.98% when squeezed and by +3.87% when stretched, so d ln m/d ln V is 1.71. The net moment changes by −0.130 and +0.180 μB per formula unit."]}, "run_times": {"this_property": ["r²SCAN relaxation in a fixed cell, 5 runs (5 atoms, 1,125 k-points, spin-polarised): from 7 s to 23 s (both of those: 3 steps) on 16 vCPUs, summing to 61 s."]}}